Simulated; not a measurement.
{"series": "Wet etching by H₂O₂, as an oxidant, with 1 further water molecule: Si(SiH₃)–SiH₃, with OH or F on the centre", "what_changes": "the number of F groups on the centre", "about": "These values are gathered from the members' own records, and the series may have further members that aren't given here. A pair of members is compared in the methods that have both. The methods disagree on it if two put it in opposite orders, each by more than any stated margin, and it's otherwise too close to tell if one is within that margin. Signs are counted likewise. A percentage is null where the mean size is within the margin. Agreement between methods doesn't show that they're right.", "quantities": [{"quantity": "the free-energy barrier at 25 °C, in kJ/mol, as the largest rise from the separate reactants, their complex or an intermediate", "methods_and_checks": ["Each cluster is a free molecule, whose name gives the bond that breaks after a dash, or as atoms 1 and 2 of its SMILES, and one step's rate isn't a film's etch rate. The functionals' values are def2-TZVPD single points by PySCF 2.15.1, in SMD water unless another continuum is named, on B3LYP-D4's structures, which a learned potential proposed, and with B3LYP-D4's vibrations. Any CCSD(T) is Psi4 1.11's DLPNO, with MP2's correction to the basis limit and ωB97M-V's solvation. The separate reactants are the cluster alone, and the etchant with its waters, each at 1 mol/L but for water, which is pure. Every method's barrier is along the path whose top is the lowest found by ωB97M-V, though it may start from a minimum beside that path, and every method's highest free energy is on that same path, which needn't be the lowest by the other methods. These calculations missed their check against measurements. ωB97M-V's barriers are 13 kJ/mol (17%) off on average for molecules in water, and order 49 of 53 clearly different pairs rightly, but its differences are about as far off as the measured ones are large. Against films' etch rates it's 27 kJ/mol (30%) off for Si, Ge and their compounds, and 44 (54%) too low for metals' oxides. It orders only 24 of 35 clear pairs of films rightly, and wrongly makes nitride faster than silica in dilute HF, and Ge slower than Si in H₂O₂.", "In our oxidations by peroxides, ωB97M-V is on average 14 kJ/mol (about 12% of the barrier) above CCSD(T) at 100 highest saddles whose O–O is over 1.7 Å, by up to 49, but on average level with it at 292 shorter ones. So a barrier with a long O–O is probably too high, and its choice between two mechanisms with unlike O–O lengths is unreliable.", "The products' complex is the lowest oxidised form that was found, which may lie further steps beyond the last saddle."], "members": [{"member": "Si(SiH₃)(OH)₂–SiH₃", "note": "Oxidation in several steps.", "ωB97M-V": 105.6, "PBE0-D3(BJ)": 106.3, "LC-ωPBE-D3(BJ)": 112.3, "ωB97M-V in C-PCM": 109.4}, {"member": "Si(SiH₃)F₂–SiH₃", "note": "Oxidation in several steps. Its record lists a doubt.", "ωB97M-V": 98.7, "PBE0-D3(BJ)": 104.4, "LC-ωPBE-D3(BJ)": 103.3, "CCSD(T)": 111.4, "ωB97M-V in C-PCM": 117.1}]}, {"quantity": "the path's highest free energy above the separate reactants at 25 °C, in kJ/mol", "methods_and_checks": ["Each cluster is a free molecule, whose name gives the bond that breaks after a dash, or as atoms 1 and 2 of its SMILES, and one step's rate isn't a film's etch rate. The functionals' values are def2-TZVPD single points by PySCF 2.15.1, in SMD water unless another continuum is named, on B3LYP-D4's structures, which a learned potential proposed, and with B3LYP-D4's vibrations. Any CCSD(T) is Psi4 1.11's DLPNO, with MP2's correction to the basis limit and ωB97M-V's solvation. The separate reactants are the cluster alone, and the etchant with its waters, each at 1 mol/L but for water, which is pure. Every method's barrier is along the path whose top is the lowest found by ωB97M-V, though it may start from a minimum beside that path, and every method's highest free energy is on that same path, which needn't be the lowest by the other methods. These calculations missed their check against measurements. ωB97M-V's barriers are 13 kJ/mol (17%) off on average for molecules in water, and order 49 of 53 clearly different pairs rightly, but its differences are about as far off as the measured ones are large. Against films' etch rates it's 27 kJ/mol (30%) off for Si, Ge and their compounds, and 44 (54%) too low for metals' oxides. It orders only 24 of 35 clear pairs of films rightly, and wrongly makes nitride faster than silica in dilute HF, and Ge slower than Si in H₂O₂.", "In our oxidations by peroxides, ωB97M-V is on average 14 kJ/mol (about 12% of the barrier) above CCSD(T) at 100 highest saddles whose O–O is over 1.7 Å, by up to 49, but on average level with it at 292 shorter ones. So a barrier with a long O–O is probably too high, and its choice between two mechanisms with unlike O–O lengths is unreliable.", "The products' complex is the lowest oxidised form that was found, which may lie further steps beyond the last saddle."], "members": [{"member": "Si(SiH₃)(OH)₂–SiH₃", "ωB97M-V": 105.6, "PBE0-D3(BJ)": 106.3, "LC-ωPBE-D3(BJ)": 112.3, "ωB97M-V in C-PCM": 109.4}, {"member": "Si(SiH₃)F₂–SiH₃", "ωB97M-V": 98.7, "PBE0-D3(BJ)": 104.4, "LC-ωPBE-D3(BJ)": 103.3, "CCSD(T)": 111.4, "ωB97M-V in C-PCM": 117.1}]}, {"quantity": "the free energy of the whole reaction with the neutral reagent, between separate molecules with no explicit water at 25 °C, in kJ/mol", "methods_and_checks": ["Each cluster is a free molecule, whose name gives the bond that breaks after a dash, or as atoms 1 and 2 of its SMILES, and one step's rate isn't a film's etch rate. The functionals' values are def2-TZVPD single points by PySCF 2.15.1, in SMD water unless another continuum is named, on B3LYP-D4's structures, which a learned potential proposed, and with B3LYP-D4's vibrations. Any CCSD(T) is Psi4 1.11's DLPNO, with MP2's correction to the basis limit and ωB97M-V's solvation. The separate reactants are the cluster alone, and the etchant with its waters, each at 1 mol/L but for water, which is pure.", "Against eight measured equilibria, ωB97M-V's net reactions are 28 kJ/mol (109%) too favourable for the four in which HF replaces a borate's OH, and 6 (47%) off on average for the rest."], "members": [{"member": "Si(SiH₃)(OH)₂–SiH₃", "ωB97M-V": -546.1, "PBE0-D3(BJ)": -519.1, "r²SCAN-D4": -534.9, "LC-ωPBE-D3(BJ)": -534.3, "CCSD(T)": -556.0, "ωB97M-V in C-PCM": -548.6}, {"member": "Si(SiH₃)F₂–SiH₃", "ωB97M-V": -549.8, "PBE0-D3(BJ)": -523.6, "r²SCAN-D4": -539.0, "LC-ωPBE-D3(BJ)": -538.9, "CCSD(T)": -560.7, "ωB97M-V in C-PCM": -552.3}], "agreement": {"margin": 4.0, "all methods": {"on_each_member's_sign": {"agree": 2, "disagree": 0}, "on_each_pair's_order": {"agree": 0, "disagree": 0, "too_close_to_tell": 1}}, "PBE0-D3(BJ) against ωB97M-V": {"on_each_member's_sign": {"agree": 2, "disagree": 0}, "on_each_pair's_order": {"agree": 0, "disagree": 0, "too_close_to_tell": 1}, "mean_difference": 26.6, "mean_absolute_difference_as_percent_of_the_mean_size": 4.9, "mean_absolute_difference_in_changes_between_members_as_percent_of_their_mean_size": null}, "r²SCAN-D4 against ωB97M-V": {"on_each_member's_sign": {"agree": 2, "disagree": 0}, "on_each_pair's_order": {"agree": 0, "disagree": 0, "too_close_to_tell": 1}, "mean_difference": 11.0, "mean_absolute_difference_as_percent_of_the_mean_size": 2.0, "mean_absolute_difference_in_changes_between_members_as_percent_of_their_mean_size": null}, "LC-ωPBE-D3(BJ) against ωB97M-V": {"on_each_member's_sign": {"agree": 2, "disagree": 0}, "on_each_pair's_order": {"agree": 0, "disagree": 0, "too_close_to_tell": 1}, "mean_difference": 11.4, "mean_absolute_difference_as_percent_of_the_mean_size": 2.1, "mean_absolute_difference_in_changes_between_members_as_percent_of_their_mean_size": null}, "CCSD(T) against ωB97M-V": {"on_each_member's_sign": {"agree": 2, "disagree": 0}, "on_each_pair's_order": {"agree": 0, "disagree": 0, "too_close_to_tell": 1}, "mean_difference": -10.4, "mean_absolute_difference_as_percent_of_the_mean_size": 1.9, "mean_absolute_difference_in_changes_between_members_as_percent_of_their_mean_size": null}, "ωB97M-V in C-PCM against ωB97M-V": {"on_each_member's_sign": {"agree": 2, "disagree": 0}, "on_each_pair's_order": {"agree": 0, "disagree": 0, "too_close_to_tell": 1}, "mean_difference": -2.5, "mean_absolute_difference_as_percent_of_the_mean_size": 0.5, "mean_absolute_difference_in_changes_between_members_as_percent_of_their_mean_size": null}}}]}